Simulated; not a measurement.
{"material": "GaN with Ca on 16.7% of the cation sites and Sn on 16.7% of the cation sites, stress-free", "wanted": "its permittivity, stiffness and piezoelectric constants", "series": ["GaN with 8 Ca on cation sites and 8 X on cation sites, in a cell of 48 formula units, stress-free: the element X changes", "GaN with 8 X on cation sites and 8 Sn on cation sites, in a cell of 48 formula units, stress-free: the element X changes", "GaN with n Ca on cation sites and n Sn on cation sites, in a cell of 48 formula units, stress-free: the number n changes"], "method": "Plane-wave PAW DFT in our DFT code, at 0 K, in a neutral periodic cell of 48 formula units, Ga32Ca8Sn8N48, with a smooth cutoff centred at 570 eV (510 in HSE06). Structures were searched with the learned potential PET-MAD, and relaxed on the forces of r²SCAN+rVV10. The cations are in one fixed quasi-random arrangement. The cell's a and c are relaxed, and it keeps its hexagonal shape. Values in r²SCAN, PBEsol, LDA and HSE06 are each relaxed again in that functional, on its own lattice. Gaps are between the last filled and the first empty level on four k-points that include Γ, after a search for lower electronic states. Optical permittivities and Born charges are by perturbation theory, on k-points that our DFT code refines. The ions' harmonic response, the stiffness and the Berry phases are by finite differences on a shifted 2×2×2 k-mesh, and in HSE06 on those four points.", "definitions": "Permittivities are relative and at fixed strain, stiffnesses are at fixed field, and piezoelectric constants are the proper ones. All are those of one domain, with no part from moving walls, hopping defects or a change of phase. Axis 3 is c, from a cation to the anion that it bonds along c, and the tensors are averaged about it. d33f = e33/C33 and e31f = e31 − e33·C13/C33 are a clamped film's, kt² = e33²/(e33² + ε₀·ε33·C33), and the sound speed is the longitudinal one at open circuit. The effective polar frequency is that at which one vibration with all the Born charges' strength would give the ions' part of the permittivity. The shifts are means along axis 3, for a field or a strain along it, and linearity is tested only there. Coordinations are Hoppe's effective ones.", "known_errors": ["Mean errors of r²SCAN+rVV10 against measurements at room temperature, with marks that were set beforehand: undoped wurtzites' stiffness, 5% on 15 values (mark 10%); undoped wurtzites' piezoelectric constants, 17% on 6 values (mark 20%); undoped wurtzites' static permittivity, 8% on 5 values (mark 15%); d33 in wurtzite alloys other than AlScN, 57% on 4 values (mark 30%), which misses; their gain in d33, 37% on 6 changes with doping (mark 50%); wurtzites' optical permittivity, 12% on 11 values (mark 10%) and 37% on 5 changes with doping (mark 50%), which misses.", "For GaN alone, the sizes were off by these amounts: static permittivity +0 to +1% (2 values); stiffness −2 to +5% (5 values); optical permittivity +1% (1 value).", "Most alloys' measured values are films' or resonators', and laboratories differ by up to about half, so that error may not all be the method's. Strained films, GaN's piezoelectric constants and hosts other than AlN, GaN and ZnO weren't checked against measurements.", "Against denser k-meshes, in three alloys, the semilocal permittivities, stiffnesses and e33 moved by 0.2% at most, and the shears' e by under 2%.", "In 8 polar cells VASP, along our DFT code's patterns of shifts, differed on average by 12.6% in the ions' part of ε33, 1.2% in e33 and 0.3% in C33.", "In 12 nitride alloys, the standard deviation between two or three quasi-random arrangements was 0 to 8% in e33, 1 to 12% in d33f and 0 to 5% in ε33."], "doubts": ["Some of these results are doubtful; see the notes after them."], "phases": {"wurtzite": {"static_permittivity_33": {"r²SCAN+rVV10": 12.66, "r²SCAN": 12.76, "PBEsol": 13.7, "LDA": 13.08, "HSE06": 11.99}, "static_permittivity_11": {"r²SCAN+rVV10": 11.08, "r²SCAN": 11.15, "PBEsol": 11.98, "LDA": 11.49, "HSE06": 10.52}, "optical_permittivity_33": {"r²SCAN+rVV10": 6.19, "r²SCAN": 6.17, "PBEsol": 7.01, "LDA": 6.71, "HSE06": 5.57}, "optical_permittivity_11": {"r²SCAN+rVV10": 6.04, "r²SCAN": 6.02, "PBEsol": 6.78, "LDA": 6.52, "HSE06": 5.47}, "e33_C_per_m2": {"r²SCAN+rVV10": 1.13, "r²SCAN": 1.05, "PBEsol": 1.09, "LDA": 1.17, "HSE06": 1.02}, "e31_C_per_m2": {"r²SCAN+rVV10": -0.51, "r²SCAN": -0.47, "PBEsol": -0.49, "LDA": -0.54, "HSE06": -0.48}, "e15_C_per_m2": {"r²SCAN+rVV10": -0.35, "r²SCAN": -0.32, "PBEsol": -0.34, "LDA": -0.37, "HSE06": -0.32}, "d33_pm_per_V": {"r²SCAN+rVV10": 7.0, "r²SCAN": 6.4, "PBEsol": 7.1, "LDA": 7.2, "HSE06": 6.1}, "d31_pm_per_V": {"r²SCAN+rVV10": -3.2, "r²SCAN": -3.0, "PBEsol": -3.3, "LDA": -3.4, "HSE06": -2.8}, "d15_pm_per_V": {"r²SCAN+rVV10": -5.3, "r²SCAN": -4.7, "PBEsol": -5.3, "LDA": -5.6, "HSE06": -4.5}, "d33f_pm_per_V": {"r²SCAN+rVV10": 4.44, "r²SCAN": 4.16, "PBEsol": 4.5, "LDA": 4.53, "HSE06": 3.95}, "e31f_C_per_m2": {"r²SCAN+rVV10": -0.96, "r²SCAN": -0.87, "PBEsol": -0.91, "LDA": -1.0, "HSE06": -0.86}, "thickness_coupling_kt2_percent": {"r²SCAN+rVV10": 4.3, "r²SCAN": 3.7, "PBEsol": 3.9, "LDA": 4.4, "HSE06": 3.6}, "C33_GPa": {"r²SCAN+rVV10": 255, "r²SCAN": 252, "PBEsol": 241, "LDA": 258, "HSE06": 257}, "C11_GPa": {"r²SCAN+rVV10": 256, "r²SCAN": 254, "PBEsol": 242, "LDA": 258, "HSE06": 262}, "C12_GPa": {"r²SCAN+rVV10": 117, "r²SCAN": 113, "PBEsol": 110, "LDA": 119, "HSE06": 114}, "C13_GPa": {"r²SCAN+rVV10": 100, "r²SCAN": 96, "PBEsol": 94, "LDA": 103, "HSE06": 96}, "C44_GPa": {"r²SCAN+rVV10": 67, "r²SCAN": 67, "PBEsol": 63, "LDA": 66, "HSE06": 71}, "sound_speed_along_c_km_per_s": {"r²SCAN+rVV10": 6.88, "r²SCAN": 6.84, "PBEsol": 6.7, "LDA": 6.84, "HSE06": 6.91}, "gap_eV": {"r²SCAN+rVV10": 0.78, "r²SCAN": 0.78, "PBEsol": 0.44, "LDA": 0.57, "HSE06": 1.59}, "lattice_constants_A": {"r²SCAN+rVV10": [3.329, 5.351], "r²SCAN": [3.337, 5.365], "PBEsol": [3.332, 5.359], "LDA": [3.301, 5.309], "HSE06": [3.336, 5.357]}, "what_explains_them_in_r²SCAN+rVV10": {"c_over_a": 1.607, "mean_u": 0.3806, "least_and_most_buckling_of_a_column_A": [0.35, 0.79], "volume_per_cation_site_A3": 25.68, "density_g_per_cm3": 5.623, "by_element": {"Ga": {"coordination": 3.9, "bond_A": 1.96, "bader_charge_e": 1.64, "born_charge_11_33_e": [2.7, 2.78], "shift_against_N_pm_per_MV_per_cm": 0.28, "shift_against_N_pm_per_percent_of_strain": 0.64}, "Ca": {"coordination": 4.0, "bond_A": 2.276, "bader_charge_e": 1.45, "born_charge_11_33_e": [2.14, 2.24], "shift_against_N_pm_per_MV_per_cm": 0.32, "shift_against_N_pm_per_percent_of_strain": 2.32}, "Sn": {"coordination": 3.9, "bond_A": 2.064, "bader_charge_e": 2.0, "born_charge_11_33_e": [3.26, 3.45], "shift_against_N_pm_per_MV_per_cm": 0.44, "shift_against_N_pm_per_percent_of_strain": 1.49}, "N": {"coordination": 3.6, "bond_A": 1.994, "bader_charge_e": -1.67, "born_charge_11_33_e": [-2.7, -2.8]}}, "largest_shear_stress_that_the_held_shape_leaves_GPa": 0.6, "effective_polar_frequency_11_33_per_cm": [489, 448], "ions'_part_of_the_permittivity_33": {"linear": 6.47, "between fields of ±1 MV/cm": 6.47}, "with_the_ions_clamped": {"e33_C_per_m2": -0.72, "C33_GPa": 364}, "ions'_part_of_e33_C_per_m2": {"linear": 1.85, "between strains of ±0.5%": 1.85}}}}, "changes": {"from": "GaN, stress-free", "the wurtzite phase's static permittivity along c": {"r²SCAN+rVV10": 2.12, "r²SCAN": 2.13, "PBEsol": 2.51, "LDA": 2.38, "HSE06": 1.71, "methods_agree_on_the_sign": "yes"}, "the wurtzite phase's e33, in C/m²": {"r²SCAN+rVV10": 0.34, "r²SCAN": 0.32, "PBEsol": 0.34, "LDA": 0.36, "HSE06": 0.25, "methods_agree_on_the_sign": "yes"}, "the wurtzite phase's d33 with its plane clamped, in pm/V": {"r²SCAN+rVV10": 2.48, "r²SCAN": 2.34, "PBEsol": 2.54, "LDA": 2.55, "HSE06": 2.03, "methods_agree_on_the_sign": "yes"}, "the wurtzite phase's thickness coupling kt², in %": {"r²SCAN+rVV10": 2.7, "r²SCAN": 2.3, "PBEsol": 2.4, "LDA": 2.7, "HSE06": 2.0, "methods_agree_on_the_sign": "yes"}, "the wurtzite phase's C33, in GPa": {"r²SCAN+rVV10": -149, "r²SCAN": -147, "PBEsol": -141, "LDA": -151, "HSE06": -144, "methods_agree_on_the_sign": "yes"}}, "r²SCAN+rVV10_structure_of_the_wurtzite_phase": {"cell_A": [[9.987, 0.0, 0.0], [0.0, 11.532, 0.0], [0.0, 0.0, 10.702]], "fractional_positions": {"Ga": "0.9941 0.0073 0.9950; 0.1674 0.2411 0.0002; 0.0023 0.1568 0.2479; 0.9950 0.0055 0.5024; 0.1564 0.2562 0.5030; 0.9959 0.1700 0.7474; 0.1598 0.4144 0.7455; 0.9904 0.6723 0.2608; 0.1589 0.9261 0.2544; 0.9941 0.4986 0.5133; 0.9908 0.6660 0.7430; 0.1597 0.9185 0.7476; 0.3292 0.1651 0.2587; 0.5047 0.4123 0.2565; 0.5068 0.2492 0.4975; 0.3342 0.4962 0.0118; 0.5046 0.7412 0.9939; 0.5128 0.9228 0.2606; 0.5182 0.7538 0.5044; 0.5060 0.9053 0.7441; 0.8354 0.2474 0.9910; 0.6706 0.1597 0.2576; 0.6734 0.9983 0.5046; 0.8342 0.2438 0.5037; 0.6695 0.1671 0.7380; 0.8336 0.4130 0.7436; 0.6614 0.4974 0.9968; 0.8339 0.9232 0.2608; 0.6756 0.5002 0.5071; 0.8317 0.7564 0.5095; 0.6739 0.6649 0.7448; 0.8401 0.9255 0.7461", "Ca": "0.1648 0.4033 0.2447; 0.3368 0.9940 0.0055; 0.3405 0.0018 0.4825; 0.3286 0.1572 0.7331; 0.5079 0.4149 0.7506; 0.3388 0.6834 0.7641; 0.6629 0.0056 0.9885; 0.8209 0.7591 0.9866", "Sn": "0.9973 0.4961 0.9921; 0.1554 0.7552 0.0014; 0.1575 0.7551 0.5038; 0.4996 0.2534 0.0059; 0.3372 0.6708 0.2376; 0.3297 0.4945 0.5040; 0.8335 0.4096 0.2530; 0.6737 0.6698 0.2548", "N": "0.9950 0.9973 0.1858; 0.1647 0.2185 0.1794; 0.9972 0.1677 0.4339; 0.1497 0.4214 0.4522; 0.0029 0.0089 0.6838; 0.1394 0.2609 0.6824; 0.0010 0.1724 0.9350; 0.1727 0.4111 0.9467; 0.9827 0.5170 0.1856; 0.1538 0.7550 0.2003; 0.9885 0.6600 0.4442; 0.1389 0.9153 0.4310; 0.9949 0.5009 0.6972; 0.1393 0.7569 0.6911; 0.0069 0.6585 0.9249; 0.1455 0.9169 0.9327; 0.3379 0.9957 0.2289; 0.5057 0.2473 0.2039; 0.3286 0.2022 0.4360; 0.5134 0.4211 0.4405; 0.3325 0.9621 0.6929; 0.5191 0.2383 0.6697; 0.3320 0.1802 0.9433; 0.4958 0.4239 0.9645; 0.3535 0.4990 0.1974; 0.5098 0.7598 0.1855; 0.3395 0.6733 0.4389; 0.5329 0.9030 0.4357; 0.3128 0.4989 0.6912; 0.5289 0.7489 0.6766; 0.3292 0.6619 0.9881; 0.5023 0.8853 0.9220; 0.6722 0.0017 0.2047; 0.8355 0.2419 0.1825; 0.6727 0.1655 0.4384; 0.8351 0.4120 0.4462; 0.6716 0.0004 0.6888; 0.8344 0.2501 0.6863; 0.6707 0.1936 0.9223; 0.8254 0.4127 0.9361; 0.6649 0.4967 0.1885; 0.8397 0.7604 0.2050; 0.6757 0.6615 0.4458; 0.8371 0.9182 0.4466; 0.6943 0.5094 0.6812; 0.8346 0.7554 0.6933; 0.6448 0.6460 0.9274; 0.8498 0.9358 0.9200"}}, "notes_on_the_results": {"doubts": ["In PBEsol and LDA the wurtzite phase's gap is under 0.6 eV, where a functional's error in the gap can weigh heavily on the responses."]}, "run_times": ["one phase's search with PET-MAD, and its r²SCAN+rVV10 relaxations in our DFT code, 2 runs (96 atoms): 245 to 280 s each on 8 vCPUs (Intel Xeon).", "r²SCAN+rVV10 relaxations and responses to fields and strains, for 1 phase, in our DFT code (96 atoms): 4,266 s on 16 vCPUs (AMD EPYC).", "the phases relaxed again in r²SCAN, in our DFT code, with steps from PET-MAD (96 atoms): 40 s on 8 vCPUs (AMD EPYC).", "r²SCAN relaxations and responses to fields and strains, for 1 phase, in our DFT code (96 atoms): 6,178 s on 16 vCPUs (Intel Xeon).", "the phases relaxed again in PBEsol, in our DFT code, with steps from PET-MAD (96 atoms): 36 s on 8 vCPUs (AMD EPYC).", "PBEsol relaxations and responses to fields and strains, for 1 phase, in our DFT code (96 atoms): 2,606 s on 16 vCPUs (Intel Xeon).", "the phases relaxed again in LDA, in our DFT code, with steps from PET-MAD (96 atoms): 40 s on 8 vCPUs (AMD EPYC).", "LDA relaxations and responses to fields and strains, for 1 phase, in our DFT code (96 atoms): 2,955 s on 16 vCPUs (Intel Xeon).", "HSE06 relaxations and responses to fields and strains, for 1 phase, in our DFT code (96 atoms): 9,819 s on 16 vCPUs (AMD EPYC)."]}